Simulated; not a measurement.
{"formula": "C12H10Cl2N2O6", "space_group": "P-1", "property": "Bader charges", "method": {"name": "r²SCAN+rVV10, with Bader's analysis of the density", "program": "our DFT code", "known_error": "In our tests on over 100 crystals, our DFT code's and VASP's mean charges of an element differed by 0.01 e in the median, and by about 0.3 e at most, in perchlorates, where our DFT code's match a calculation with all the electrons."}, "notes": ["Sites are numbered by element in the order of the structure's list, and are given only where an element's atoms differ by 0.05 e or more.", "A Bader charge is not an oxidation state: in a salt it's usually smaller, and in an alloy it also counts how the atoms share the space.", "Our own script averages the atoms' charges, and gives any maximum of the density on a bond between two like atoms of a non-metal or metalloid to those atoms.", "The remaining notes are on the crystal's structure and ground state.", "In a crystal of molecules, the gap in r²SCAN+rVV10 was typically 35 to 45% narrower than by G₀W₀ in our tests."], "values": {"mean_charges_e": {"C": 0.63, "H": 0.29, "O": -1.24, "N": -1.31, "Cl": -0.22}, "charges_of_unlike_sites_e": {"C1": 0.04, "C2": 1.55, "C3": 0.07, "C4": 0.05, "C5": 0.37, "C6": 1.72, "H1": 0.11, "H2": 0.5, "H3": 0.1, "H4": 0.08, "H5": 0.66}, "mean_basin_volumes_Å3": {"C": 7.6, "H": 4.2, "O": 15.8, "N": 12.9, "Cl": 26.2}}, "structure": {"cell": {"a": 6.545, "b": 6.97, "c": 6.902, "alpha": 101.74, "beta": 96.18, "gamma": 92.39}, "sites": [["C", "2i", 0.054, 0.3336, 0.0654], ["C", "2i", 0.1088, 0.8314, 0.5312], ["C", "2i", 0.137, 0.6633, 0.0414], ["C", "2i", 0.1959, 0.4954, 0.1089], ["C", "2i", 0.2097, 0.0355, 0.5974], ["C", "2i", 0.4026, 0.4786, 0.2162], ["H", "2i", 0.0958, 0.2016, 0.1148], ["H", "2i", 0.1541, 0.3294, 0.592], ["H", "2i", 0.2565, 0.06, 0.758], ["H", "2i", 0.3514, 0.0398, 0.5276], ["H", "2i", 0.4372, 0.6896, 0.6523], ["O", "2i", 0.2079, 0.6886, 0.5586], ["O", "2i", 0.4155, 0.3161, 0.287], ["O", "2i", 0.4534, 0.4004, 0.7662], ["N", "2i", 0.0848, 0.1911, 0.553], ["Cl", "2i", 0.2907, 0.8801, 0.0924]], "relaxed_in": "r²SCAN+rVV10", "starting_structure": "a measured one from the Crystallography Open Database"}, "ground_state": {"method": "r²SCAN+rVV10", "program": "our DFT code", "energy_above_hull_meV_per_atom": 216, "magnetic_order": "none"}, "run_times": {"this_property": ["Our DFT code, r²SCAN+rVV10 single point with Bader charges (32 atoms, 144 k-points): 22 s on 16 vCPUs (AMD EPYC)."]}}